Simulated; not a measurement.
{"material": "amorphous SiO₂/largely crystalline HfO₂ with an oxide layer of 50% Tm and 50% Zr", "family": "dipole layers between amorphous silica and largely crystalline hafnia", "design": {"dopant": "Tm", "codopant": "Zr", "share": 50}, "added_cations_1e14_per_cm2": {"Tm": 3.63, "Zr": 3.63}, "method": "Learned potentials made this structure. NEP89 quenched the two films, and PET-MAD relaxed them, and then, with every mass set to 25 u, melted the middle of the stack at 5000 K, held it at 3200 K for 4.5 ps, cooled it to 1400 K in 9 ps and then to 100 K, and relaxed it. r²SCAN in our DFT code at 500 eV (PAW, Γ point, dipole correction) then relaxed it for up to 12 steps, towards 0.12 eV/Å. Atoms tagged 0 stayed where the potentials put them, and those tagged 2 moved as one body. The undoped stacks' and crystalline oxides' values were calculated beforehand in our DFT code, with the same PAW files. A threshold shift is the vacuum step of a blank, which is the same stack with a layer of HfO₂, less this stack's. The learned potential is poor for open 4f shells, so it melted Lu in place of Tm, and only the DFT relaxation tells the two apart. There Tm is trivalent, with its 4f electrons held in the core, so their levels are left out of the gap.", "check_against_measurements": "This method missed its check: for six elements, differences between mean shifts were 0.32 V off, where 0.25 was allowed and predicting no change gives 0.44. That supports a large change's direction, and not its size. The other quantities are unchecked. No measured shift was compared for Tm. No measured shift was compared for Zr.", "limits": "There is no silicon channel, gate metal or fixed charge, and the layer was put at the interface by hand. The potentials have no explicit long-range electrostatics. PET-MAD's energies favour large dipoles more than r²SCAN's do, so it probably exaggerates differences between layers. The slab's free faces can set its gap. The melt's height is fixed by an assumed volume for each oxide, which the added thickness mostly repeats.", "note": "This is one small glass. Its step scatters from glass to glass by 0.6 to 1.2 V, depending on the layer, so only the mean of many is a prediction. A state's shares are as our DFT code divides it among the atoms, and another division would give other shares.", "caution": "Some of these results are doubtful; see the notes after them.", "zero_of_the_shifts": "The blank only adds HfO₂ to HfO₂, which should shift nothing, yet its vacuum step lies 0.26 ± 0.05 V from that of the stack with no layer, for an unknown cause. So the zero of these shifts is unsure by about that much, and those from the blank were mostly more negative than the measured ones. This layer's mean shift is negative from the blank and positive from the stack with no layer, so the calculation doesn't show which way it moves a threshold.", "threshold_shift_of_all_cells_V": {"mean": -0.135, "standard_error": 0.071, "cells": 128, "mean_from_the_stack_with_no_layer": 0.13}, "r2SCAN": {"vacuum_step_hafnia_less_silica_eV": -3.105, "slab_gap_eV": 2.722, "highest_filled_state_shares": {"Si": 0.04, "O": 0.94, "Hf": 0.0, "Tm": 0.02, "Zr": 0.0}, "lowest_empty_state_shares": {"Si": 0.0, "O": 0.42, "Hf": 0.58, "Tm": 0.0, "Zr": 0.0}, "threshold_shift_V": 0.8, "largest_force_left_eV_per_angstrom": 0.102, "dopants": {"Tm": {"effective_coordination_number": 5.06, "oxygen_bond_angstrom": 2.193, "share_of_its_oxygens_on_Si": 0.33, "share_of_its_oxygens_on_Hf": 0.52}, "Zr": {"effective_coordination_number": 4.59, "oxygen_bond_angstrom": 2.044, "share_of_its_oxygens_on_Si": 0.47, "share_of_its_oxygens_on_Hf": 0.41}}, "Si_O_Si_bridges": 38, "oxygens_on_one_Si": 20, "O_O_bonds": 0}, "structure_from_the_learned_potentials": {"cell_angstrom": [10.5, 10.5, 29.0], "elements": "Si O Si Si Si O O Si O O Si O O O O O Si O Si O O O O Si O Si Si O O O O Si O O O Si Si Si O O O Si Si Si Si O Si O O O O O O Si O O Si O O O O O O O O O Si O O Si O O Hf Hf O O O O Hf O Hf O O O O O O O Hf O O O O Hf Hf O O O Hf Hf O O Hf Hf O O O Hf O O O O O O O Hf Hf O Hf O O O O O O O O Hf O Hf O Hf Hf O O Hf O Hf O Hf O Hf Hf O O O Tm O Zr O Tm O O O Zr O Zr O Tm Tm O O O O O Zr", "tags": "0001010000011000011101010110001101000011101101101010110000110100111010112122212111221112112122221221222122112211222122111122111212112112212211111111111111111111111111", "positions_angstrom": [[4.517, 4.554, 6.12], [3.075, 4.313, 6.813], [4.161, 9.939, 6.137], [7.36, 8.136, 12.169], [8.043, 7.101, 6.203], [4.147, 0.358, 10.201], [4.951, 3.144, 5.464], [3.866, 0.668, 8.618], [1.1, 3.578, 8.48], [8.564, 9.489, 8.569], [5.426, 1.963, 6.481], [10.007, 10.08, 10.559], [9.324, 3.209, 13.56], [9.339, 2.092, 8.208], [1.422, 2.11, 6.373], [8.844, 5.83, 5.606], [1.598, 0.598, 6.954], [7.147, 8.906, 13.606], [3.423, 9.844, 11.272], [7.504, 9.125, 10.931], [9.036, 8.365, 6.265], [7.407, 4.629, 11.118], [6.899, 2.22, 7.046], [0.238, 9.115, 14.474], [2.257, 0.732, 8.432], [6.148, 5.591, 11.05], [8.446, 10.17, 10.084], [7.51, 6.721, 7.7], [4.508, 1.939, 7.834], [8.569, 0.456, 6.312], [2.009, 5.789, 10.738], [2.291, 7.2, 11.402], [5.689, 4.797, 7.227], [0.197, 5.639, 13.058], [2.621, 10.382, 5.918], [6.006, 6.187, 7.999], [9.541, 4.578, 6.322], [8.461, 1.982, 6.827], [4.884, 4.818, 11.708], [5.744, 6.044, 9.552], [0.885, 8.029, 11.608], [9.264, 9.726, 7.101], [8.973, 4.036, 14.877], [2.11, 6.669, 17.548], [1.624, 3.633, 6.927], [1.918, 10.445, 11.561], [0.532, 9.604, 11.668], [5.227, 0.574, 5.666], [7.894, 1.126, 10.425], [0.638, 4.596, 6.063], [8.76, 7.329, 12.308], [5.017, 7.252, 7.278], [3.25, 8.329, 10.662], [6.923, 9.27, 15.168], [9.304, 4.631, 7.955], [4.519, 5.859, 5.129], [5.155, 7.275, 5.652], [0.322, 10.137, 7.146], [0.272, 2.178, 16.318], [4.137, 9.664, 12.74], [6.736, 7.377, 5.268], [2.993, 6.918, 12.876], [4.384, 8.617, 5.231], [4.37, 9.854, 7.777], [9.874, 7.666, 14.657], [9.927, 3.454, 10.453], [9.493, 6.526, 13.451], [8.979, 3.137, 5.805], [4.857, 6.725, 14.367], [10.008, 3.449, 8.84], [2.489, 3.876, 13.196], [8.468, 5.629, 14.453], [3.725, 2.852, 22.351], [0.299, 3.569, 17.866], [8.969, 1.441, 21.865], [3.728, 1.48, 23.825], [1.978, 3.97, 22.048], [3.765, 10.484, 19.668], [0.227, 2.855, 22.346], [7.304, 10.483, 19.917], [3.872, 9.28, 17.92], [3.374, 6.808, 16.539], [5.474, 1.441, 21.865], [3.723, 6.74, 23.796], [3.327, 9.735, 16.114], [9.03, 10.343, 18.029], [7.205, 5.26, 19.835], [1.98, 9.226, 22.037], [5.536, 6.301, 19.725], [5.687, 10.347, 18.019], [7.226, 4.3, 23.869], [1.806, 10.364, 18.047], [3.722, 4.298, 23.871], [0.229, 8.11, 22.317], [5.474, 5.448, 23.435], [8.974, 3.967, 22.054], [5.404, 7.788, 18.287], [3.732, 9.536, 23.855], [8.979, 0.185, 23.443], [9.142, 6.66, 16.459], [5.474, 3.968, 22.059], [0.228, 4.3, 23.864], [7.229, 8.106, 22.321], [5.548, 1.2, 19.673], [0.225, 6.74, 23.789], [5.471, 6.695, 21.843], [2.208, 2.49, 18.057], [8.916, 6.48, 19.823], [5.483, 9.224, 22.04], [1.978, 6.7, 21.839], [1.961, 5.067, 17.966], [5.201, 5.115, 17.962], [7.223, 1.482, 23.826], [0.23, 9.537, 23.855], [0.228, 1.481, 23.816], [7.223, 9.066, 18.448], [3.73, 8.107, 22.318], [7.223, 6.74, 23.797], [3.724, 3.886, 18.697], [3.703, 2.505, 20.214], [9.56, 5.07, 18.575], [5.209, 4.426, 15.232], [8.97, 6.696, 21.839], [7.232, 9.537, 23.86], [7.283, 2.513, 20.153], [7.891, 3.088, 15.769], [6.331, 2.448, 13.195], [1.977, 5.448, 23.427], [0.059, 7.771, 20.19], [7.223, 2.854, 22.352], [0.284, 2.608, 19.903], [5.41, 6.263, 16.213], [8.976, 5.448, 23.43], [8.976, 7.774, 18.255], [3.9, 5.267, 20.087], [5.481, 0.186, 23.444], [1.982, 1.443, 21.863], [8.983, 1.213, 19.769], [8.978, 9.225, 22.038], [1.981, 0.186, 23.441], [5.406, 2.624, 18.239], [1.984, 1.155, 19.709], [0.355, 8.936, 18.618], [5.494, 8.669, 15.639], [6.257, 7.006, 11.895], [8.923, 2.401, 18.05], [2.221, 1.071, 16.139], [7.887, 8.506, 16.257], [3.979, 5.055, 13.382], [10.28, 9.854, 13.115], [7.248, 3.903, 18.174], [7.36, 5.86, 16.89], [7.23, 7.814, 20.138], [2.409, 7.875, 18.662], [9.057, 1.087, 16.348], [3.989, 1.817, 15.362], [3.746, 8.476, 14.296], [0.634, 7.235, 17.088], [1.008, 4.299, 11.763], [7.996, 2.765, 11.755], [0.226, 10.496, 19.998], [10.411, 10.142, 15.691], [7.218, 0.398, 15.43], [9.969, 4.655, 16.09], [1.762, 8.735, 14.417], [5.82, 2.399, 14.985]]}, "structure_after_r2SCAN": {"cell_angstrom": [10.5, 10.5, 29.0], "elements": "Si O Si Si Si O O Si O O Si O O O O O Si O Si O O O O Si O Si Si O O O O Si O O O Si Si Si O O O Si Si Si Si O Si O O O O O O Si O O Si O O O O O O O O O Si O O Si O O Hf Hf O O O O Hf O Hf O O O O O O O Hf O O O O Hf Hf O O O Hf Hf O O Hf Hf O O O Hf O O O O O O O Hf Hf O Hf O O O O O O O O Hf O Hf O Hf Hf O O Hf O Hf O Hf O Hf Hf O O O Tm O Zr O Tm O O O Zr O Zr O Tm Tm O O O O O Zr", "tags": "0001010000011000011101010110001101000011101101101010110000110100111010112122212111221112112122221221222122112211222122111122111212112112212211111111111111111111111111", "positions_angstrom": [[4.517, 4.554, 6.12], [3.075, 4.313, 6.813], [4.161, 9.939, 6.137], [7.442, 8.147, 12.07], [8.043, 7.101, 6.203], [4.198, 0.435, 10.195], [4.951, 3.144, 5.464], [3.866, 0.668, 8.618], [1.1, 3.578, 8.48], [8.564, 9.489, 8.569], [5.426, 1.963, 6.481], [10.089, 10.177, 10.451], [9.389, 3.082, 13.523], [9.339, 2.092, 8.208], [1.422, 2.11, 6.373], [8.844, 5.83, 5.606], [1.598, 0.598, 6.954], [7.265, 8.902, 13.511], [3.502, 9.902, 11.248], [7.581, 9.19, 10.898], [9.036, 8.365, 6.265], [7.504, 4.72, 11.161], [6.899, 2.22, 7.046], [0.318, 9.088, 14.295], [2.257, 0.732, 8.432], [6.212, 5.626, 11.029], [8.501, 10.225, 10.036], [7.51, 6.721, 7.7], [4.508, 1.939, 7.834], [8.569, 0.456, 6.312], [2.172, 5.866, 10.575], [2.384, 7.259, 11.299], [5.689, 4.797, 7.227], [0.271, 5.557, 12.795], [2.621, 10.382, 5.918], [6.006, 6.187, 7.999], [9.541, 4.578, 6.322], [8.461, 1.982, 6.827], [4.97, 4.809, 11.68], [5.754, 6.027, 9.545], [0.959, 8.068, 11.473], [9.264, 9.726, 7.101], [9.052, 4.009, 14.761], [2.266, 6.634, 17.318], [1.624, 3.633, 6.927], [1.991, 10.486, 11.549], [0.598, 9.646, 11.547], [5.227, 0.574, 5.666], [7.926, 1.166, 10.377], [0.638, 4.596, 6.063], [8.823, 7.302, 12.14], [5.017, 7.252, 7.278], [3.345, 8.406, 10.61], [7.029, 9.28, 15.05], [9.304, 4.631, 7.955], [4.519, 5.859, 5.129], [5.155, 7.275, 5.652], [0.322, 10.137, 7.146], [0.388, 2.144, 16.099], [4.255, 9.713, 12.691], [6.736, 7.377, 5.268], [3.053, 6.942, 12.79], [4.384, 8.617, 5.231], [4.37, 9.854, 7.777], [10.021, 7.602, 14.434], [9.94, 3.451, 10.445], [9.593, 6.46, 13.224], [8.979, 3.137, 5.805], [5.044, 6.752, 14.196], [10.008, 3.449, 8.84], [2.556, 3.889, 13.079], [8.588, 5.588, 14.273], [3.894, 2.752, 22.119], [0.463, 3.519, 17.654], [9.137, 1.341, 21.634], [3.896, 1.379, 23.594], [2.147, 3.87, 21.817], [3.925, 10.41, 19.415], [0.395, 2.755, 22.115], [7.461, 10.414, 19.729], [4.066, 9.222, 17.673], [3.52, 6.825, 16.3], [5.643, 1.341, 21.633], [3.892, 6.639, 23.564], [3.453, 9.726, 15.91], [9.179, 10.295, 17.851], [7.369, 5.202, 19.616], [2.149, 9.126, 21.805], [5.7, 6.217, 19.498], [5.866, 10.3, 17.814], [7.395, 4.2, 23.638], [1.935, 10.326, 17.818], [3.891, 4.197, 23.64], [0.398, 8.009, 22.086], [5.643, 5.348, 23.203], [9.143, 3.866, 21.823], [5.561, 7.733, 18.098], [3.9, 9.435, 23.624], [9.148, 0.085, 23.211], [9.292, 6.662, 16.234], [5.642, 3.867, 21.827], [0.397, 4.2, 23.632], [7.397, 8.006, 22.09], [5.711, 1.14, 19.436], [0.394, 6.639, 23.557], [5.64, 6.594, 21.611], [2.342, 2.445, 17.842], [9.087, 6.414, 19.596], [5.652, 9.124, 21.808], [2.147, 6.599, 21.607], [2.145, 5.028, 17.711], [5.36, 5.07, 17.748], [7.392, 1.381, 23.595], [0.399, 9.437, 23.624], [0.397, 1.38, 23.584], [7.395, 9.009, 18.257], [3.899, 8.007, 22.087], [7.392, 6.64, 23.566], [3.888, 3.822, 18.456], [3.872, 2.422, 19.978], [9.751, 4.971, 18.435], [5.289, 4.433, 15.083], [9.139, 6.596, 21.608], [7.401, 9.436, 23.629], [7.444, 2.442, 19.933], [7.943, 3.136, 15.692], [6.399, 2.452, 13.11], [2.146, 5.348, 23.196], [0.232, 7.69, 19.969], [7.392, 2.753, 22.12], [0.447, 2.52, 19.715], [5.582, 6.253, 16.022], [9.144, 5.347, 23.198], [9.155, 7.726, 18.047], [4.072, 5.161, 19.872], [5.65, 0.085, 23.212], [2.15, 1.343, 21.632], [9.148, 1.14, 19.55], [9.147, 9.124, 21.806], [2.15, 0.085, 23.209], [5.583, 2.569, 18.005], [2.142, 1.087, 19.472], [0.521, 8.886, 18.407], [5.61, 8.682, 15.553], [6.291, 7.07, 11.814], [9.095, 2.341, 17.854], [2.314, 1.026, 15.897], [8.026, 8.497, 16.087], [4.038, 5.074, 13.315], [10.299, 9.855, 12.978], [7.424, 3.848, 17.948], [7.53, 5.852, 16.72], [7.398, 7.739, 19.925], [2.561, 7.832, 18.437], [9.183, 1.051, 16.16], [4.091, 1.844, 15.272], [3.856, 8.461, 14.176], [0.785, 7.17, 16.855], [1.217, 4.278, 11.49], [8.079, 2.796, 11.69], [0.394, 10.411, 19.804], [10.469, 10.054, 15.554], [7.325, 0.405, 15.303], [10.087, 4.625, 15.93], [1.864, 8.836, 14.228], [5.921, 2.402, 14.893]]}, "notes_on_the_results": {"known_limit": "Where our DFT code holds a lanthanide's 4f shell in the core, it uses pslibrary's PAW files with an added f projector. That projector was set by agreement with VASP, so a repeat in VASP isn't wholly independent. "}, "run_times": ["melt and quench of 2 cells with the learned potential PET-MAD, 64 runs (166 atoms): 2,627 to 6,850 s each on 4 vCPUs (AMD EPYC, Intel Xeon).", "r²SCAN relaxation in our DFT code, 128 runs (166 atoms): 137 to 1,995 s each on 16 vCPUs (AMD EPYC, Intel Xeon).", "HSE06 single point in our DFT code, 4 runs (166 atoms): 693 to 1,357 s each on 16 vCPUs (AMD EPYC, Intel Xeon)."]}